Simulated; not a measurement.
{"formula": "Sc5Rh4Sn", "space_group": "P4/mmm", "property": "orbital make-up of the electronic states", "method": {"name": "r²SCAN, with Löwdin's projections of the states", "program": "our DFT code", "known_error": "In our tests on 61 crystals, our DFT code and VASP agreed within 0.05 eV on a centre and 1 point on a share nine times in ten, but another choice of orbitals often changes a share by 10 to 60% of itself, and typically moves a centre by 0.1 eV, or by 0.3 for an early metal's d and 0.7 for a metal's p."}, "notes": ["Our DFT code projects the states on free atoms' orbitals, made orthogonal by Löwdin's method, and our own script averages over energy, so counts and shares are approximate.", "A shell's centre is the mean energy of the middle 80% of its filled states, over all its element's atoms, and its marks are the means around their 10% and 90% points. Its count includes its share of the bonds, so a formally empty shell has one too.", "Energies are from the Fermi level, and states are counted down to −12 eV, or −17 for Sc 3d, Sn 5s and Sn 5p. A shell may have gaps between its marks, so its centre is a mean and needn't be a level. Weight in a distant band can pull a mark far out, and the centre too.", "Densities of states are of both spins, and are converged to about 5%, except beside narrow peaks and in dips. Those at the Fermi level are averaged over about 0.1 eV, so beside a steep edge they take in its tail.", "The rest of the states lies in shells that aren't named, such as most elements' outer s, or in no orbital, as between the atoms. Most metals' empty p shells aren't projected on, so their neighbours' counts and shares take in part of that weight.", "The d shell of Sc is wide enough to take in part of the neighbours' states, so its weight in the filled states and at the Fermi level can be too high.", "These states are calculated without spin–orbit coupling, which would split Sn 5p."], "structure": {"cell": {"a": 3.174, "c": 17.725}, "sites": [["Sc", "1a", 0, 0, 0], ["Sc", "2g", 0, 0, 0.1845], ["Sc", "2g", 0, 0, 0.3703], ["Rh", "2h", 0.5, 0.5, 0.0922], ["Rh", "2h", 0.5, 0.5, 0.2787], ["Sn", "1d", 0.5, 0.5, 0.5]], "relaxed_in": "r²SCAN", "starting_structure": "a calculated one from the Alexandria database"}, "values": {"filled_shells": {"Sc 3d": {"electrons_per_atom": 1.8, "centre_eV": -2.56, "lower_mark_eV": -4.2, "upper_mark_eV": -0.6}, "Rh 4d": {"electrons_per_atom": 8.4, "centre_eV": -2.91, "lower_mark_eV": -4.0, "upper_mark_eV": -1.7}, "Sn 5s": {"electrons_per_atom": 1.5, "centre_eV": -7.71, "lower_mark_eV": -10.0, "upper_mark_eV": -3.2}, "Sn 5p": {"electrons_per_atom": 3.0, "centre_eV": -3.09, "lower_mark_eV": -6.8, "upper_mark_eV": -0.9}}, "states_at_the_fermi_level_per_eV_per_atom": 0.3, "mean_states_per_eV_per_atom_in_ranges_from_the_fermi_level": {"−1.5 to 0 eV": 0.42, "−0.3 to 0 eV": 0.32, "0 to 0.3 eV": 0.42, "0 to 1.5 eV": 0.84}, "shares_at_the_fermi_level_percent": {"Sc 3d": 50, "Rh 4d": 21, "Sn 5p": 7, "Sn 5s": 1, "the rest": 21}, "states_at_the_fermi_level_per_eV_per_atom_of_its_element": {"Sc 3d": 0.29, "Rh 4d": 0.16, "Sn 5s": 0.042, "Sn 5p": 0.2}}, "ground_state": {"method": "r²SCAN", "program": "our DFT code", "energy_above_hull_meV_per_atom": 39, "magnetic_order": "none"}, "notes_on_the_results": {"notes": ["Within 1.5 eV of the Fermi level the density of states, per eV and atom and averaged over about 0.1 eV, is highest (1.22) at the upper end of that range. Within 1.5 eV of the Fermi level it is lowest (0.30) at −0.05 eV."]}, "run_times": {"this_property": ["Our DFT code, r²SCAN single point with density of states (10 atoms, 363 k-points, 1,764-point k-mesh for the density of states): 20 s on 16 vCPUs (AMD EPYC)."]}}